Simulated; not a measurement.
{"material": "Ti₃Ga on Si(110)", "family": "metallic compounds on silicon and germanium", "design": {"semiconductor": "Si", "face": "(110)", "contact": "Ti3Ga"}, "name": "Ti₃Ga on Si(110)", "semiconductor": "Si", "semiconductor_face": "(110)", "contact": "Ti3Ga", "contact_structure": "relaxed from COD 1523233", "contact_space_group": "P6_3/mmc", "spin": "none, so any magnetic order is left out", "terminating_element": null, "segregated_element": null, "method": "Periodic cells of alternating semiconductor and contact, each with two interfaces and its own orientation of the contact, which takes the strain. The learned potential PET-MAD chose each cell's endings and arrangement. Our DFT code then relaxed all but the semiconductor's middle in r²SCAN (PAW, 480 eV). A barrier joins r²SCAN's Fermi level to the bulk's HSE06 band edges through the electrostatic potential in that middle, with spin–orbit coupling in the valence edge. It and the interface energy are means of the cell's two interfaces. The interface energy is against the bulk semiconductor and the strained contact, whose strain energy is the learned potential's, at the chemical potentials given, which are in the middle of any range that is left free, and against the pure element for any added atoms. That with no reservoir has each cell at the potentials that favour it least, of those that the two crystals allow. A relaxation has settled once its forces are under 0.12 eV/Å and the next step promises under 0.03 eV, or once they are under 0.35 eV/Å and two steps have gained under 0.03 eV.", "check_against_measurements": {"summary": "This method failed its comparison with measurements on such contacts. Against published barriers of 12 compound contacts on Si and Ge, half of them sputtered nitrides and most with one reading, it was 0.30 eV off (root mean square). The difference between two contacts was 0.36 eV off, which is worse than the 0.26 eV of predicting none, and had the right sign in only 7 of 18 pairs that differ by 0.2 eV or more. Three of the nitrides, including the worst miss, had an amorphous layer at the interface, which the calculation lacks, but it fails without them too. SiGe and interface energies are unchecked. So these values are this method's, and aren't known to be a real contact's.", "properties": {}}, "notes": ["every interface is clean and at 0 K; the search lets the outer 3 to 4 Å of each crystal mix, which for a reactive metal can take up most or all of the contact, as that may be only 11 Å thick", "the search is short and can miss the lowest arrangement, and the barriers have no image lowering or band bending", "the k-mesh is shifted to leave out the zone's centre, so states at a band's very edge aren't sampled; a negative barrier means that the Fermi level lies in the band, and its size is rough", "VASP supplied the band edges' small steps from the k-mesh to the true extrema, and the spin–orbit shift"], "caution": "Some of these results are doubtful; see the notes after them.", "electron_barrier_eV": 0.26, "hole_barrier_eV": 0.85, "hse06_band_gap_eV": 1.12, "interface_energy_J_per_m2": 0.05, "interface_energy_with_no_reservoir_J_per_m2": 0.22, "values_are": "means over the cells", "cells_without_a_result": 0, "barrier_standard_error_eV": 0.14, "barrier_standard_error_is": "from the 0.14 eV by which such a contact's cells usually scatter", "chemical_potentials_against_the_elements_eV": {"Si": 0.0, "Ti": -0.24, "Ga": -0.72}, "cells": [{"contact_face": "(10-10)", "contact_strains_percent": [4.1, -4.3], "area_angstrom2": 104.6, "formula": "Ga20Si139Ti69", "electron_barrier_eV": 0.26, "hole_barrier_eV": 0.85, "interface_energy_J_per_m2": 0.05, "rough_electron_barriers_at_the_semiconductors_upper_and_lower_faces_from_the_field_in_its_middle_eV": [0.35, 0.18], "depth_of_the_deepest_atom_whose_bonding_differs_from_the_bulks_angstrom": 4.0, "k_mesh": [6, 2, 1], "largest_force_eV_per_angstrom": 0.081, "relaxation_settled": true, "thickest_mixed_layer_angstrom": 2.7, "contact_atoms": 89, "contact_atoms_over_3.6_angstrom_from_the_semiconductors": 51, "structure_from_the_learned_potential": {"lattice_angstrom": [[0.0, 5.44, 0.0], [-19.232, 0.0, 0.0], [-7.551, 2.629, 39.452]], "species": ["Ti", "Ga", "Ga", "Ga", "Ga", "Ti", "Ti", "Ti", "Ti", "Ti", "Ti", "Ti", "Ti", "Ti", "Ti", "Ti", "Si", "Si", "Ti", "Ti", "Si", "Si", "Ti", "Si", "Si", "Ti", "Si", "Si", "Si", "Si", "Ti", "Ti", "Si", "Si", "Ti", "Si", "Si", "Si", "Si", "Si", "Si", "Si", "Si", "Si", "Si", "Si", "Si", "Si", "Si", "Si", "Si", "Si", "Si", "Si", "Si", "Si", "Si", "Si", "Si", "Si", "Si", "Si", "Si", "Si", "Si", "Si", "Si", "Si", "Si", "Si", "Si", "Si", "Si", "Si", "Si", "Si", "Si", "Si", "Si", "Si", "Si", "Si", "Si", "Si", "Si", "Si", "Si", "Si", "Si", "Si", "Si", "Si", "Si", "Si", "Si", "Si", "Si", "Si", "Si", "Si", "Si", "Si", "Si", "Si", "Si", "Si", "Si", "Si", "Si", "Si", "Si", "Si", "Si", "Si", "Si", "Si", "Si", "Si", "Si", "Si", "Si", "Si", "Si", "Si", "Si", "Si", "Si", "Si", "Si", "Si", "Si", "Si", "Si", "Si", "Si", "Si", "Si", "Si", "Si", "Si", "Si", "Si", "Si", "Si", "Si", "Si", "Si", "Si", "Si", "Si", "Si", "Si", "Si", "Ti", "Ti", "Si", "Si", "Si", "Si", "Si", "Si", "Si", "Si", "Si", "Ti", "Ti", "Ti", "Ti", "Ga", "Ga", "Ga", "Ga", "Ti", "Ti", "Ti", "Ti", "Ti", "Ti", "Ti", "Ti", "Ti", "Ti", "Ti", "Ti", "Ti", "Ti", "Ti", "Ti", "Ga", "Ga", "Ga", "Ga", "Ti", "Ti", "Ti", "Ti", "Ti", "Ti", "Ti", "Ti", "Ga", "Ga", "Ga", "Ga", "Ti", "Ti", "Ti", "Ti", "Ti", "Ti", "Ti", "Ti", "Ti", "Ti", "Ti", "Ti", "Ti", "Ti", "Ti", "Ti", "Ga", "Ga", "Ga", "Ga", "Ti", "Ti", "Ti", "Ti"], "cartesian_positions_angstrom": [[-4.154, 4.634, -14.822], [-13.814, 1.863, -14.654], [-8.944, 1.844, -14.646], [-4.166, 1.844, -14.625], [-18.731, 1.816, -14.613], [-18.718, 4.548, -14.53], [-13.797, 4.598, -14.331], [-8.835, 4.578, -14.316], [-11.39, 3.225, -13.718], [-16.32, 3.217, -13.718], [-16.318, 0.461, -13.672], [-1.973, 3.148, -13.663], [-11.335, 0.55, -13.606], [-6.265, 3.208, -13.543], [-1.966, 0.425, -13.526], [-6.316, 0.451, -13.392], [-4.111, 4.371, -12.381], [-0.304, 4.434, -12.141], [-13.852, 1.978, -12.081], [-9.036, 1.733, -12.088], [-14.93, 4.523, -11.941], [-10.076, 4.48, -11.963], [-19.021, 1.72, -11.944], [-7.762, 4.348, -11.812], [-12.573, 4.576, -11.8], [-4.119, 1.582, -11.744], [-16.45, 1.87, -11.62], [-11.423, 2.134, -11.432], [-6.695, 2.078, -11.358], [-2.104, 3.196, -11.146], [-17.303, 4.52, -11.121], [-5.627, 4.173, -10.237], [-3.235, 4.975, -10.015], [-7.724, 0.232, -9.792], [-15.264, 2.942, -9.678], [-0.045, 5.37, -9.698], [-13.26, 1.413, -9.618], [-1.869, 1.414, -9.678], [-9.871, 1.298, -9.651], [-11.633, 5.153, -9.584], [-15.39, 0.138, -9.54], [-17.473, 1.458, -9.57], [-5.526, 1.325, -9.487], [-7.723, 4.122, -7.844], [-3.808, 4.11, -7.797], [-9.607, 2.672, -7.741], [-0.048, 4.096, -7.702], [-13.457, 2.706, -7.623], [-1.935, 2.672, -7.684], [-17.316, 2.8, -7.649], [-5.761, 2.779, -7.681], [-11.529, 3.989, -7.611], [-15.365, 4.168, -7.547], [-13.444, 1.337, -5.739], [-9.58, 1.359, -5.783], [-5.769, 1.368, -5.776], [-1.929, 1.354, -5.753], [-17.336, 1.374, -5.768], [-11.509, 0.003, -5.763], [-7.678, -0.026, -5.826], [-3.848, 0.003, -5.818], [-0.017, -0.0, -5.768], [-15.393, 0.064, -5.683], [-11.539, 4.08, -3.846], [-7.693, 4.08, -3.846], [-3.846, 4.08, -3.846], [0.0, 4.08, -3.846], [-15.386, 4.08, -3.846], [-9.616, 2.72, -3.846], [-5.77, 2.72, -3.846], [-1.923, 2.72, -3.846], [-17.309, 2.72, -3.846], [-13.462, 2.72, -3.846], [-9.616, 1.36, -1.923], [-5.77, 1.36, -1.923], [-1.923, 1.36, -1.923], [-17.309, 1.36, -1.923], [-13.462, 1.36, -1.923], [-7.693, 0.0, -1.923], [-3.846, 0.0, -1.923], [-19.232, 0.0, -1.923], [-15.386, 0.0, -1.923], [-11.539, 0.0, -1.923], [-7.693, 4.08, 0.0], [-3.846, 4.08, 0.0], [0.0, 4.08, 0.0], [-15.386, 4.08, 0.0], [-11.539, 4.08, 0.0], [-5.77, 2.72, 0.0], [-1.923, 2.72, 0.0], [-17.309, 2.72, 0.0], [-13.462, 2.72, 0.0], [-9.616, 2.72, 0.0], [-5.77, 1.36, 1.923], [-1.923, 1.36, 1.923], [-17.309, 1.36, 1.923], [-13.462, 1.36, 1.923], [-9.616, 1.36, 1.923], [-3.846, 0.0, 1.923], [-19.232, 0.0, 1.923], [-15.386, 0.0, 1.923], [-11.539, 0.0, 1.923], [-7.693, 0.0, 1.923], [-3.846, 4.08, 3.846], [0.0, 4.08, 3.846], [-15.386, 4.08, 3.846], [-11.539, 4.08, 3.846], [-7.693, 4.08, 3.846], [-1.923, 2.72, 3.846], [-17.309, 2.72, 3.846], [-13.462, 2.72, 3.846], [-9.616, 2.72, 3.846], [-5.77, 2.72, 3.846], [-1.917, 1.37, 5.807], [-17.324, 1.366, 5.801], [-13.485, 1.358, 5.767], [-9.619, 1.346, 5.737], [-5.752, 1.344, 5.768], [-0.009, -0.01, 5.79], [-15.409, 0.001, 5.771], [-11.555, 0.012, 5.744], [-7.685, 0.006, 5.743], [-3.827, -0.008, 5.773], [-7.678, 4.052, 7.624], [-11.56, 4.07, 7.634], [-9.624, 2.732, 7.623], [-3.839, 4.062, 7.692], [-13.488, 2.736, 7.68], [-0.01, 4.074, 7.731], [-15.406, 4.102, 7.71], [-5.754, 2.713, 7.686], [-17.324, 2.729, 7.751], [-1.926, 2.681, 7.798], [-9.621, 1.298, 9.471], [-7.68, 5.449, 9.489], [-11.563, 5.448, 9.522], [-15.385, 0.069, 9.609], [-3.877, 5.389, 9.629], [-13.448, 1.395, 9.614], [-5.774, 1.353, 9.624], [-19.233, 5.408, 9.68], [-17.327, 1.385, 9.722], [-1.948, 1.283, 9.758], [-9.624, 2.699, 11.297], [-7.761, 4.061, 11.354], [-11.47, 4.1, 11.418], [-3.877, 3.881, 11.442], [-0.11, 3.867, 11.47], [-15.333, 4.113, 11.48], [-13.416, 2.761, 11.541], [-5.92, 2.504, 11.709], [-1.998, 2.467, 11.809], [-17.23, 2.552, 11.822], [-17.523, 5.216, 12.709], [-5.812, 5.157, 12.708], [-10.732, 5.279, 13.322], [-8.352, 5.165, 13.435], [-3.415, 5.022, 13.5], [-9.436, 1.946, 13.475], [-18.968, 1.75, 13.52], [-0.701, 4.972, 13.537], [-4.439, 1.768, 13.519], [-14.956, 5.114, 13.603], [-14.086, 1.928, 13.613], [-6.913, 1.83, 14.326], [-2.086, 1.747, 14.393], [-16.556, 1.834, 14.405], [-11.741, 1.838, 14.744], [-6.792, 4.528, 15.135], [-16.686, 4.553, 15.176], [-11.858, 4.575, 15.245], [-2.112, 4.427, 15.422], [-9.343, 3.428, 15.567], [-18.972, 3.201, 15.656], [-4.497, 3.204, 15.637], [-14.23, 3.349, 15.728], [-4.534, 0.527, 15.747], [-18.941, 0.53, 15.787], [-14.134, 0.668, 15.87], [-9.32, 0.74, 15.858], [-6.944, 3.02, 17.284], [-16.579, 3.063, 17.372], [-11.744, 3.005, 17.332], [-6.924, 0.376, 17.445], [-16.558, 0.405, 17.487], [-2.123, 3.013, 17.514], [-2.121, 0.414, 17.56], [-11.747, 0.38, 17.517], [-18.958, 4.475, 18.269], [-4.527, 4.465, 18.235], [-9.321, 4.483, 18.2], [-14.176, 4.493, 18.279], [-18.947, 1.762, 18.44], [-4.542, 1.756, 18.406], [-9.325, 1.773, 18.376], [-14.168, 1.788, 18.44], [-16.561, 4.458, 19.842], [-2.131, 4.454, 19.882], [-6.93, 4.435, 19.777], [-11.744, 4.427, 19.786], [-16.55, 1.753, 19.973], [-2.132, 1.742, 20.002], [-6.932, 1.737, 19.912], [-11.748, 1.736, 19.912], [-18.957, 3.097, 20.851], [-4.534, 3.092, 20.828], [-9.327, 3.105, 20.777], [-14.159, 3.117, 20.861], [-18.952, 0.408, 20.837], [-4.548, 0.391, 20.809], [-9.338, 0.379, 20.75], [-14.154, 0.385, 20.818], [-16.534, 3.096, 22.445], [-2.142, 3.106, 22.46], [-6.946, 3.079, 22.379], [-11.735, 3.11, 22.296], [-16.528, 0.408, 22.468], [-2.139, 0.427, 22.475], [-6.961, 0.383, 22.407], [-11.746, 0.369, 22.361], [-18.94, 1.774, 23.344], [-4.557, 1.752, 23.31], [-9.325, 1.729, 23.258], [-14.15, 1.739, 23.359], [-18.955, 4.476, 23.344], [-4.586, 4.467, 23.358], [-9.388, 4.427, 23.378], [-14.089, 4.434, 23.474]]}, "structure_relaxed_in_r2scan": {"lattice_angstrom": [[0.0, 5.44, 0.0], [-19.232, 0.0, 0.0], [-7.556, 2.584, 39.434]], "species": ["Ti", "Ga", "Ga", "Ga", "Ga", "Ti", "Ti", "Ti", "Ti", "Ti", "Ti", "Ti", "Ti", "Ti", "Ti", "Ti", "Si", "Si", "Ti", "Ti", "Si", "Si", "Ti", "Si", "Si", "Ti", "Si", "Si", "Si", "Si", "Ti", "Ti", "Si", "Si", "Ti", "Si", "Si", "Si", "Si", "Si", "Si", "Si", "Si", "Si", "Si", "Si", "Si", "Si", "Si", "Si", "Si", "Si", "Si", "Si", "Si", "Si", "Si", "Si", "Si", "Si", "Si", "Si", "Si", "Si", "Si", "Si", "Si", "Si", "Si", "Si", "Si", "Si", "Si", "Si", "Si", "Si", "Si", "Si", "Si", "Si", "Si", "Si", "Si", "Si", "Si", "Si", "Si", "Si", "Si", "Si", "Si", "Si", "Si", "Si", "Si", "Si", "Si", "Si", "Si", "Si", "Si", "Si", "Si", "Si", "Si", "Si", "Si", "Si", "Si", "Si", "Si", "Si", "Si", "Si", "Si", "Si", "Si", "Si", "Si", "Si", "Si", "Si", "Si", "Si", "Si", "Si", "Si", "Si", "Si", "Si", "Si", "Si", "Si", "Si", "Si", "Si", "Si", "Si", "Si", "Si", "Si", "Si", "Si", "Si", "Si", "Si", "Si", "Si", "Si", "Si", "Si", "Si", "Si", "Ti", "Ti", "Si", "Si", "Si", "Si", "Si", "Si", "Si", "Si", "Si", "Ti", "Ti", "Ti", "Ti", "Ga", "Ga", "Ga", "Ga", "Ti", "Ti", "Ti", "Ti", "Ti", "Ti", "Ti", "Ti", "Ti", "Ti", "Ti", "Ti", "Ti", "Ti", "Ti", "Ti", "Ga", "Ga", "Ga", "Ga", "Ti", "Ti", "Ti", "Ti", "Ti", "Ti", "Ti", "Ti", "Ga", "Ga", "Ga", "Ga", "Ti", "Ti", "Ti", "Ti", "Ti", "Ti", "Ti", "Ti", "Ti", "Ti", "Ti", "Ti", "Ti", "Ti", "Ti", "Ti", "Ga", "Ga", "Ga", "Ga", "Ti", "Ti", "Ti", "Ti"], "cartesian_positions_angstrom": [[-4.159, 4.642, -14.833], [-13.824, 1.832, -14.62], [-8.944, 1.822, -14.653], [-4.164, 1.851, -14.586], [-18.736, 1.828, -14.542], [-18.722, 4.569, -14.55], [-13.813, 4.57, -14.305], [-8.827, 4.557, -14.342], [-11.408, 3.166, -13.75], [-16.329, 3.224, -13.679], [-16.296, 0.481, -13.641], [-1.966, 3.195, -13.698], [-11.305, 0.532, -13.613], [-6.278, 3.206, -13.552], [-1.985, 0.461, -13.452], [-6.338, 0.46, -13.392], [-4.124, 4.369, -12.368], [-0.289, 4.453, -12.141], [-13.837, 2.025, -12.053], [-9.031, 1.692, -12.12], [-14.913, 4.55, -11.867], [-10.038, 4.409, -12.048], [-19.062, 1.708, -11.838], [-7.752, 4.327, -11.79], [-12.531, 4.492, -11.777], [-4.128, 1.586, -11.683], [-16.477, 1.883, -11.587], [-11.402, 2.131, -11.414], [-6.719, 2.107, -11.325], [-2.107, 3.188, -11.203], [-17.333, 4.498, -11.034], [-5.678, 4.163, -10.156], [-3.23, 4.961, -10.06], [-7.734, 0.324, -9.843], [-15.26, 2.922, -9.668], [-0.125, 5.332, -9.722], [-13.297, 1.394, -9.588], [-1.919, 1.438, -9.692], [-9.937, 1.262, -9.62], [-11.716, 5.142, -9.556], [-15.402, 0.115, -9.531], [-17.478, 1.38, -9.575], [-5.511, 1.304, -9.474], [-7.722, 4.13, -7.884], [-3.833, 4.131, -7.821], [-9.604, 2.673, -7.748], [-0.056, 4.096, -7.709], [-13.435, 2.696, -7.595], [-1.96, 2.688, -7.692], [-17.316, 2.79, -7.692], [-5.781, 2.761, -7.674], [-11.525, 3.993, -7.578], [-15.338, 4.159, -7.535], [-13.449, 1.327, -5.729], [-9.572, 1.361, -5.788], [-5.773, 1.362, -5.772], [-1.94, 1.359, -5.763], [-17.344, 1.392, -5.786], [-11.503, 0.01, -5.75], [-7.681, -0.042, -5.844], [-3.853, -0.004, -5.826], [-0.018, 0.005, -5.775], [-15.411, 0.068, -5.678], [-11.539, 4.08, -3.846], [-7.693, 4.08, -3.846], [-3.846, 4.08, -3.846], [0.0, 4.08, -3.846], [-15.386, 4.08, -3.846], [-9.616, 2.72, -3.846], [-5.77, 2.72, -3.846], [-1.923, 2.72, -3.846], [-17.309, 2.72, -3.846], [-13.462, 2.72, -3.846], [-9.616, 1.36, -1.923], [-5.77, 1.36, -1.923], [-1.923, 1.36, -1.923], [-17.309, 1.36, -1.923], [-13.462, 1.36, -1.923], [-7.693, 0.0, -1.923], [-3.846, 0.0, -1.923], [-19.232, 0.0, -1.923], [-15.386, 0.0, -1.923], [-11.539, 0.0, -1.923], [-7.693, 4.08, 0.0], [-3.846, 4.08, 0.0], [0.0, 4.08, 0.0], [-15.386, 4.08, 0.0], [-11.539, 4.08, 0.0], [-5.77, 2.72, 0.0], [-1.923, 2.72, 0.0], [-17.309, 2.72, 0.0], [-13.462, 2.72, 0.0], [-9.616, 2.72, 0.0], [-5.77, 1.36, 1.923], [-1.923, 1.36, 1.923], [-17.309, 1.36, 1.923], [-13.462, 1.36, 1.923], [-9.616, 1.36, 1.923], [-3.846, 0.0, 1.923], [-19.232, 0.0, 1.923], [-15.386, 0.0, 1.923], [-11.539, 0.0, 1.923], [-7.693, 0.0, 1.923], [-3.846, 4.08, 3.846], [0.0, 4.08, 3.846], [-15.386, 4.08, 3.846], [-11.539, 4.08, 3.846], [-7.693, 4.08, 3.846], [-1.923, 2.72, 3.846], [-17.309, 2.72, 3.846], [-13.462, 2.72, 3.846], [-9.616, 2.72, 3.846], [-5.77, 2.72, 3.846], [-1.91, 1.385, 5.81], [-17.315, 1.377, 5.806], [-13.481, 1.369, 5.772], [-9.615, 1.357, 5.742], [-5.748, 1.356, 5.77], [-0.002, 0.001, 5.788], [-15.401, 0.005, 5.773], [-11.55, 0.02, 5.744], [-7.682, 0.016, 5.739], [-3.819, 0.004, 5.766], [-7.674, 4.072, 7.621], [-11.55, 4.086, 7.637], [-9.616, 2.745, 7.628], [-3.826, 4.085, 7.684], [-13.475, 2.751, 7.684], [0.002, 4.1, 7.734], [-15.395, 4.116, 7.717], [-5.745, 2.74, 7.677], [-17.314, 2.743, 7.758], [-1.91, 2.704, 7.796], [-9.605, 1.313, 9.475], [-7.655, 5.474, 9.488], [-11.55, 5.46, 9.528], [-15.37, 0.081, 9.622], [-3.872, 5.43, 9.611], [-13.434, 1.41, 9.613], [-5.762, 1.405, 9.618], [-19.208, 5.434, 9.689], [-17.305, 1.424, 9.739], [-1.932, 1.318, 9.753], [-9.604, 2.729, 11.293], [-7.753, 4.108, 11.369], [-11.458, 4.123, 11.428], [-3.859, 3.946, 11.432], [-0.109, 3.884, 11.475], [-15.299, 4.147, 11.516], [-13.404, 2.756, 11.552], [-5.868, 2.534, 11.722], [-2.006, 2.51, 11.805], [-17.251, 2.578, 11.859], [-17.513, 5.242, 12.69], [-5.808, 5.084, 12.783], [-10.698, 5.268, 13.357], [-8.338, 5.214, 13.467], [-3.432, 5.058, 13.552], [-9.46, 1.972, 13.478], [-18.969, 1.769, 13.507], [-0.666, 5.007, 13.571], [-4.449, 1.793, 13.514], [-14.922, 5.108, 13.64], [-14.115, 1.942, 13.631], [-6.936, 1.919, 14.341], [-2.086, 1.804, 14.399], [-16.548, 1.858, 14.436], [-11.746, 1.888, 14.74], [-6.826, 4.582, 15.195], [-16.685, 4.594, 15.181], [-11.936, 4.585, 15.232], [-2.094, 4.454, 15.419], [-9.384, 3.528, 15.514], [-18.965, 3.257, 15.623], [-4.507, 3.33, 15.562], [-14.267, 3.378, 15.709], [-4.552, 0.661, 15.804], [-18.949, 0.608, 15.827], [-14.163, 0.703, 15.907], [-9.272, 0.86, 15.916], [-6.976, 2.897, 17.256], [-16.563, 2.997, 17.372], [-11.739, 2.933, 17.338], [-6.943, 0.3, 17.525], [-16.56, 0.353, 17.52], [-2.138, 2.89, 17.479], [-2.133, 0.316, 17.616], [-11.75, 0.354, 17.53], [-18.965, 4.416, 18.248], [-4.537, 4.398, 18.216], [-9.337, 4.425, 18.199], [-14.176, 4.448, 18.279], [-18.96, 1.697, 18.447], [-4.548, 1.68, 18.431], [-9.336, 1.702, 18.431], [-14.164, 1.731, 18.472], [-16.577, 4.401, 19.834], [-2.137, 4.374, 19.885], [-6.93, 4.357, 19.791], [-11.747, 4.368, 19.763], [-16.556, 1.697, 19.967], [-2.143, 1.674, 20.006], [-6.938, 1.672, 19.935], [-11.749, 1.682, 19.92], [-18.964, 3.034, 20.843], [-4.526, 3.036, 20.836], [-9.326, 3.06, 20.792], [-14.181, 3.078, 20.858], [-18.958, 0.354, 20.81], [-4.548, 0.332, 20.81], [-9.337, 0.313, 20.747], [-14.168, 0.337, 20.815], [-16.548, 3.031, 22.421], [-2.154, 3.035, 22.466], [-6.945, 3.045, 22.386], [-11.754, 3.067, 22.285], [-16.541, 0.34, 22.438], [-2.147, 0.359, 22.485], [-6.974, 0.332, 22.433], [-11.751, 0.317, 22.37], [-18.938, 1.7, 23.312], [-4.564, 1.702, 23.309], [-9.33, 1.688, 23.246], [-14.166, 1.691, 23.33], [-18.967, 4.401, 23.316], [-4.592, 4.42, 23.373], [-9.387, 4.37, 23.421], [-14.087, 4.388, 23.492]]}}], "notes_on_the_results": {"notes": ["in its cell the two crystals have mixed, so the interface isn't abrupt: the barrier there is that of the mixed layer found, and not of the contact's own crystal and face, and the interface energy includes the heat of that reaction, as far as this thin cell and short search let it go", "the search could add or remove atoms at the chemical potentials given, as if from a reservoir, and the interface energy includes what that gained; had the two crystals been their only source, with pure elements left over, the same cells would give 0.22 J/m², or less if those elements reacted in turn"]}, "run_times": ["structure search with the learned potential PET-MAD, 2 runs (228 to 230 atoms): 813 to 1,847 s each on 16 vCPUs (AMD EPYC, Intel Xeon).", "r²SCAN relaxation in our DFT code (228 atoms): 435 s on 60 vCPUs (AMD EPYC).", "r²SCAN single point in our DFT code (228 atoms): 478 s on 60 vCPUs (AMD EPYC)."]}